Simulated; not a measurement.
{"series": "Permittivity and gap: anatase TiO₂ with n times 1 Dy for Ti and 1 interstitial H, in the lowest arrangement found, stress-free", "what_changes": "the share", "about": "These values are gathered from the members' own records, and the series may have further members that aren't given here. A pair of members is compared in the methods that have both. The methods disagree on it if two put it in opposite orders, each by more than any stated margin, and it's otherwise too close to tell if one is within that margin. Signs are counted likewise. A percentage is null where the mean size is within the margin. Agreement between methods doesn't show that they're right.", "quantities": [{"quantity": "1000 over the mean static permittivity", "methods_and_checks": [{"for": ["n = 0"], "about": "DFT in VASP at 0 K, in small ordered cells, from structures that the learned potential PET-MAD proposed. Each functional has its own relaxations. A ferroelectric cell's permittivity is that of one frozen domain. So a dopant or strain that makes it more polar can lower it here, and yet raise it at room temperature, by bringing the Curie point nearer. No such permittivity has a check against measurements. Of the checks against measurements that bear on such cells, r²SCAN+rVV10 passed 1 and missed 2, as the members' records say."}, {"for": ["n = 1 in 16 formula units, Ti₁₅DyHO₃₂", "n = 1 in 8 formula units, Ti₇DyHO₁₆"], "about": "DFT in VASP at 0 K, in small ordered cells, from structures that the learned potential PET-MAD proposed. Each functional has its own relaxations. A ferroelectric cell's permittivity is that of one frozen domain. So a dopant or strain that makes it more polar can lower it here, and yet raise it at room temperature, by bringing the Curie point nearer. No such permittivity has a check against measurements. Of the checks against measurements that bear on such cells, r²SCAN+rVV10 passed 1 and missed 3, as the members' records say. It missed the check of changes with doping and alloying. A doped cell is one arrangement in one shape of cell, either of which can decide the sign of a change."}], "members": [{"member": "n = 0", "r²SCAN+rVV10": 21.0, "PBEsol": 19.3, "LDA": 22.4}, {"member": "n = 1 in 16 formula units, Ti₁₅DyHO₃₂", "note": "By formal charges, its ions' shifts give a polarisation in µC/cm² of 0.3 in r²SCAN+rVV10, 0.8 in PBEsol and 1.3 in the LDA. Its own record lists a doubt.", "r²SCAN+rVV10": 22.3, "PBEsol": 20.6, "LDA": 22.7}, {"member": "n = 1 in 8 formula units, Ti₇DyHO₁₆", "note": "By formal charges, its ions' shifts give a polarisation in µC/cm² of 5.7 in r²SCAN+rVV10, 5.6 in PBEsol and 5.8 in the LDA. Its own record lists a doubt.", "r²SCAN+rVV10": 20.0, "PBEsol": 18.0, "LDA": 30.2}], "agreement": {"margin": 0.4, "all methods": {"on_each_member's_sign": {"agree": 3, "disagree": 0}, "on_each_pair's_order": {"agree": 0, "disagree": 2, "too_close_to_tell": 1}}, "PBEsol against r²SCAN+rVV10": {"on_each_member's_sign": {"agree": 3, "disagree": 0}, "on_each_pair's_order": {"agree": 3, "disagree": 0}, "mean_difference": -1.8, "mean_absolute_difference_as_percent_of_the_mean_size": 8.5, "mean_absolute_difference_in_changes_between_members_as_percent_of_their_mean_size": 13.0}, "LDA against r²SCAN+rVV10": {"on_each_member's_sign": {"agree": 3, "disagree": 0}, "on_each_pair's_order": {"agree": 0, "disagree": 2, "too_close_to_tell": 1}, "mean_difference": 4.0, "mean_absolute_difference_as_percent_of_the_mean_size": 19.0, "mean_absolute_difference_in_changes_between_members_as_percent_of_their_mean_size": 426.1}}}, {"quantity": "the permittivity between fields of ±1 MV/cm along the most polarisable axis", "methods_and_checks": [{"for": ["n = 0"], "about": "DFT in VASP at 0 K, in small ordered cells, from structures that the learned potential PET-MAD proposed. Each functional has its own relaxations. Of the checks against measurements that bear on such cells, r²SCAN+rVV10 passed none and missed 1, as the members' records say."}, {"for": ["n = 1 in 16 formula units, Ti₁₅DyHO₃₂", "n = 1 in 8 formula units, Ti₇DyHO₁₆"], "about": "DFT in VASP at 0 K, in small ordered cells, from structures that the learned potential PET-MAD proposed. Each functional has its own relaxations. Of the checks against measurements that bear on such cells, r²SCAN+rVV10 passed none and missed 1, as the members' records say. A doped cell is one arrangement in one shape of cell, either of which can decide the sign of a change."}], "members": [{"member": "n = 0", "r²SCAN+rVV10": 57.3, "PBEsol": 62.6, "LDA": 53.1}, {"member": "n = 1 in 16 formula units, Ti₁₅DyHO₃₂", "note": "Its own record lists a doubt.", "r²SCAN+rVV10": 53.6, "PBEsol": 59.5, "LDA": 53.4}, {"member": "n = 1 in 8 formula units, Ti₇DyHO₁₆", "note": "Its own record lists a doubt.", "r²SCAN+rVV10": 67.0, "PBEsol": 70.9, "LDA": 42.2}], "agreement": {"margin": 1.6, "all methods": {"on_each_member's_sign": {"agree": 3, "disagree": 0}, "on_each_pair's_order": {"agree": 0, "disagree": 2, "too_close_to_tell": 1}}, "PBEsol against r²SCAN+rVV10": {"on_each_member's_sign": {"agree": 3, "disagree": 0}, "on_each_pair's_order": {"agree": 3, "disagree": 0}, "mean_difference": 5.03, "mean_absolute_difference_as_percent_of_the_mean_size": 8.5, "mean_absolute_difference_in_changes_between_members_as_percent_of_their_mean_size": 14.9}, "LDA against r²SCAN+rVV10": {"on_each_member's_sign": {"agree": 3, "disagree": 0}, "on_each_pair's_order": {"agree": 0, "disagree": 2, "too_close_to_tell": 1}, "mean_difference": -9.73, "mean_absolute_difference_as_percent_of_the_mean_size": 16.4, "mean_absolute_difference_in_changes_between_members_as_percent_of_their_mean_size": 183.6}}}, {"quantity": "the gap, in eV", "methods_and_checks": [{"for": ["n = 0"], "about": "DFT in VASP at 0 K, in small ordered cells, from structures that the learned potential PET-MAD proposed. Each functional has its own relaxations, but for the hybrids and any G₀W₀, which are on the r²SCAN+rVV10 structures. Of the checks against measurements that bear on such cells, HSE06 passed 1 and missed none, as the members' records say."}, {"for": ["n = 1 in 16 formula units, Ti₁₅DyHO₃₂", "n = 1 in 8 formula units, Ti₇DyHO₁₆"], "about": "DFT in VASP at 0 K, in small ordered cells, from structures that the learned potential PET-MAD proposed. Each functional has its own relaxations, but for the hybrids and any G₀W₀, which are on the r²SCAN+rVV10 structures. Of the checks against measurements that bear on such cells, HSE06 passed 1 and missed none, as the members' records say. A doped cell is one arrangement in one shape of cell, either of which can decide the sign of a change."}], "members": [{"member": "n = 0", "r²SCAN+rVV10": 2.55, "PBEsol": 2.14, "LDA": 2.11, "HSE06": 3.69, "dielectric-dependent hybrid": 3.5, "G₀W₀": 3.91}, {"member": "n = 1 in 16 formula units, Ti₁₅DyHO₃₂", "note": "Its own record lists a doubt.", "r²SCAN+rVV10": 2.57, "PBEsol": 2.18, "LDA": 2.18, "HSE06": 3.72, "dielectric-dependent hybrid": 3.61}, {"member": "n = 1 in 8 formula units, Ti₇DyHO₁₆", "note": "Its own record lists a doubt.", "r²SCAN+rVV10": 2.65, "PBEsol": 2.24, "LDA": 2.31, "HSE06": 3.82, "dielectric-dependent hybrid": 3.8}], "agreement": {"margin": 0.02, "all methods": {"on_each_member's_sign": {"agree": 3, "disagree": 0}, "on_each_pair's_order": {"agree": 2, "disagree": 0, "too_close_to_tell": 1}}, "PBEsol against r²SCAN+rVV10": {"on_each_member's_sign": {"agree": 3, "disagree": 0}, "on_each_pair's_order": {"agree": 2, "disagree": 0, "too_close_to_tell": 1}, "mean_difference": -0.403, "mean_absolute_difference_as_percent_of_the_mean_size": 15.6, "mean_absolute_difference_in_changes_between_members_as_percent_of_their_mean_size": 20.0}, "LDA against r²SCAN+rVV10": {"on_each_member's_sign": {"agree": 3, "disagree": 0}, "on_each_pair's_order": {"agree": 2, "disagree": 0, "too_close_to_tell": 1}, "mean_difference": -0.39, "mean_absolute_difference_as_percent_of_the_mean_size": 15.1, "mean_absolute_difference_in_changes_between_members_as_percent_of_their_mean_size": 100.0}, "HSE06 against r²SCAN+rVV10": {"on_each_member's_sign": {"agree": 3, "disagree": 0}, "on_each_pair's_order": {"agree": 2, "disagree": 0, "too_close_to_tell": 1}, "mean_difference": 1.15, "mean_absolute_difference_as_percent_of_the_mean_size": 44.5, "mean_absolute_difference_in_changes_between_members_as_percent_of_their_mean_size": 30.0}, "dielectric-dependent hybrid against r²SCAN+rVV10": {"on_each_member's_sign": {"agree": 3, "disagree": 0}, "on_each_pair's_order": {"agree": 2, "disagree": 0, "too_close_to_tell": 1}, "mean_difference": 1.05, "mean_absolute_difference_as_percent_of_the_mean_size": 40.4, "mean_absolute_difference_in_changes_between_members_as_percent_of_their_mean_size": 200.0}}}]}